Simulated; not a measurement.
{"formula": "Sc5Ru4Pb", "space_group": "P4/mmm", "property": "orbital make-up of the electronic states", "method": {"name": "r²SCAN, with Löwdin's projections of the states", "program": "our DFT code", "known_error": "In our tests on 61 crystals, our DFT code and VASP agreed within 0.05 eV on a centre and 1 point on a share nine times in ten, but another choice of orbitals often changes a share by 10 to 60% of itself, and typically moves a centre by 0.1 eV, or by 0.3 for an early metal's d and 0.7 for a metal's p."}, "notes": ["Our DFT code projects the states on free atoms' orbitals, made orthogonal by Löwdin's method, and our own script averages over energy, so counts and shares are approximate.", "A shell's centre is the mean energy of the middle 80% of its filled states, over all its element's atoms, and its marks are the means around their 10% and 90% points. Its count includes its share of the bonds, so a formally empty shell has one too.", "Energies are from the Fermi level, and states are counted down to −12 eV, or −17 for Sc 3d, Pb 6s and Pb 6p. A shell may have gaps between its marks, so its centre is a mean and needn't be a level. Weight in a distant band can pull a mark far out, and the centre too.", "Densities of states are of both spins, and are converged to about 5%, except beside narrow peaks and in dips. Those at the Fermi level are averaged over about 0.1 eV, so beside a steep edge they take in its tail.", "The rest of the states lies in shells that aren't named, such as most elements' outer s, or in no orbital, as between the atoms. Most metals' empty p shells aren't projected on, so their neighbours' counts and shares take in part of that weight.", "The d shell of Sc is wide enough to take in part of the neighbours' states, so its weight in the filled states and at the Fermi level can be too high.", "These states are calculated without spin–orbit coupling, which would split Pb 6p."], "structure": {"cell": {"a": 3.254, "c": 16.859}, "sites": [["Sc", "1a", 0, 0, 0], ["Sc", "2g", 0, 0, 0.1849], ["Sc", "2g", 0, 0, 0.3672], ["Ru", "2h", 0.5, 0.5, 0.0942], ["Ru", "2h", 0.5, 0.5, 0.284], ["Pb", "1d", 0.5, 0.5, 0.5]], "relaxed_in": "r²SCAN", "starting_structure": "a calculated one from the Open Quantum Materials Database"}, "values": {"filled_shells": {"Sc 3d": {"electrons_per_atom": 1.8, "centre_eV": -1.88, "lower_mark_eV": -3.3, "upper_mark_eV": -0.5}, "Ru 4d": {"electrons_per_atom": 7.5, "centre_eV": -1.79, "lower_mark_eV": -3.1, "upper_mark_eV": -0.6}, "Pb 6s": {"electrons_per_atom": 1.6, "centre_eV": -9.13, "lower_mark_eV": -11.1, "upper_mark_eV": -4.4}, "Pb 6p": {"electrons_per_atom": 2.9, "centre_eV": -2.9, "lower_mark_eV": -6.6, "upper_mark_eV": -0.8}}, "states_at_the_fermi_level_per_eV_per_atom": 0.41, "mean_states_per_eV_per_atom_in_ranges_from_the_fermi_level": {"−1.5 to 0 eV": 1.15, "−0.3 to 0 eV": 0.52, "0 to 0.3 eV": 0.42, "0 to 1.5 eV": 0.42}, "shares_at_the_fermi_level_percent": {"Sc 3d": 44, "Ru 4d": 27, "Pb 6p": 5, "Pb 6s": 1, "the rest": 23}, "states_at_the_fermi_level_per_eV_per_atom_of_its_element": {"Sc 3d": 0.36, "Ru 4d": 0.28, "Pb 6s": 0.033, "Pb 6p": 0.22}}, "ground_state": {"method": "r²SCAN", "program": "our DFT code", "energy_above_hull_meV_per_atom": 0, "magnetic_order": "none"}, "notes_on_the_results": {"notes": ["Within 1.5 eV of the Fermi level the density of states, per eV and atom and averaged over about 0.1 eV, is highest (1.56) at the lower end of that range. Within 1.5 eV of the Fermi level it is lowest (0.32) at +0.45 eV."]}, "run_times": {"this_property": ["Our DFT code, r²SCAN single point with density of states (10 atoms, 363 k-points, 1,600-point k-mesh for the density of states): 24 s on 16 vCPUs (Intel Xeon)."]}}